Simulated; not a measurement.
{"formula": "Sc6C2O", "space_group": "Pnnm", "property": "Bader charges", "method": {"name": "r²SCAN, with Bader's analysis of the density", "program": "our DFT code", "known_error": "In our tests on over 100 crystals, our DFT code's and VASP's mean charges of an element differed by 0.01 e in the median, and by about 0.3 e at most, in perchlorates, where our DFT code's match a calculation with all the electrons."}, "notes": ["Sites are numbered by element in the order of the structure's list, and are given only where an element's atoms differ by 0.05 e or more.", "A Bader charge is not an oxidation state: in a salt it's usually smaller, and in an alloy it also counts how the atoms share the space.", "Our own script averages the atoms' charges, and gives any maximum of the density on a bond between two like atoms of a non-metal or metalloid to those atoms.", "Electrons between the atoms, as in an electride, count as an atom's unless the density has a maximum there."], "caution": "The crystal's structure or ground state is in some doubt; see the notes after the results.", "values": {"mean_charges_e": {"Sc": 1.2, "C": -2.55, "O": -1.57}, "charges_of_unlike_sites_e": {"Sc1": 1.37, "Sc2": 1.11}, "mean_basin_volumes_Å3": {"Sc": 14.9, "C": 20.4, "O": 13.2}, "electrons_outside_the_atoms_per_formula_unit": 0.51}, "structure": {"cell": {"a": 5.407, "b": 5.612, "c": 9.73}, "sites": [["Sc", "4g", 0.227, 0.1622, 0], ["Sc", "8h", 0.2452, 0.6666, 0.1644], ["C", "4e", 0, 0, 0.1744], ["O", "2c", 0, 0.5, 0]], "relaxed_in": "r²SCAN", "starting_structure": "a calculated one from the Alexandria database"}, "ground_state": {"method": "r²SCAN", "program": "our DFT code", "energy_above_hull_meV_per_atom": 87, "magnetic_order": "ferromagnetic", "kind_of_order_is_decided_in_this_method": false}, "notes_on_the_results": {"notes": ["The density has maxima away from the nuclei, whose 0.51 electrons per formula unit belong to no atom.", "The basins leave out 3% of the cell, where the density is under 0.001 electrons per bohr³ or belongs to no atom.", "The remaining notes are on the crystal's structure and ground state.", "Another structure of this formula, one from Alexandria in space group C2/m, lies 57 meV per atom below the crystal.", "The magnetic order is undecided, since the lowest states are too close to rank with confidence. DFT often gives a metal weak moments that the real one lacks, so this one's may not be real."]}, "run_times": {"this_property": ["Our DFT code, r²SCAN single point with Bader charges (18 atoms, 336 k-points, spin-polarised): 83 s on 16 vCPUs (Intel Xeon)."]}}